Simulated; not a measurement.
{"property": "migration barrier of a dopant or an impurity", "host": "Ti", "host_structure": "hcp", "guest": "Sn", "defect": "Sn on a site of Ti, paired with a vacancy of Ti", "definition": "The highest point of the lowest path that was found on which the guest can travel without end in at least one direction, counted from the defect's lowest form (a form is a relaxed local minimum). As for diffusion in equilibrium, the path needn't pass through that form, though a guest that starts there has to get out of it first. Only paths on which the vacancy stays within 4.2 Å of the guest's site count, so the path has any way that the vacancy needs round the guest as well as their exchange. It leaves out the energy to form the vacancy.", "method": "Plane-wave PAW DFT in our DFT code, on the host's r²SCAN lattice, with the supercell fixed and all atoms free. Forms were relaxed from many starts and joined by climbing-image elastic bands, in r²SCAN at 420 eV, in 96 sites with 2×2×2 k-points. In all it took 11 relaxations and 18 bands in r²SCAN. r²SCAN's barrier is from single points on the deciding structures, at 520 eV with 4×4×3 k-points. It has no spin polarisation. There is no zero-point, thermal, spin–orbit or added dispersion term.", "known_errors": "r²SCAN missed 10 measured activation energies of solutes in Cu and Al by 0.23 eV on average (at worst 0.56 too low). No other host was checked. The search can miss a lower form or path. A second one, with other random starts and twice the effort, moved 3 of 97 barriers by over 0.1 eV. VASP, on the same structures, came within 0.02 eV of 18 r²SCAN barriers of closed-shell defects in hosts with a gap, on average, and 0.11 at worst.", "migration_barrier_eV": {"r2SCAN": 0.67}, "r2SCAN_barrier_is_for_travel": "within the (0 0 1) plane", "highest_hop_in_which_the_guest_moves": {"top_over_the_lowest_form_eV": {"r2SCAN": 0.66}, "top_over_its_own_lower_end_in_r2SCAN_as_relaxed_eV": 0.63}, "diffusion_by_thermal_vacancies": {"about": "The activation energy is the formation energy, less the binding (positive if they attract), plus the migration barrier, all in r²SCAN.", "r2SCAN_vacancy_formation_eV": 2.34, "r2SCAN_binding_of_the_lowest_pair_eV": 0.2, "r2SCAN_activation_energy_eV": 2.81}, "directions": {"about": "These are r²SCAN's as relaxed, and those by extent count from form A. Directions and planes are in the conventional cell, and stand for their equivalents, which together may span more dimensions than one path does. All but the lowest had a lighter search, and so are upper bounds.", "r2SCAN_barriers_by_extent_of_travel_eV": {"within the (0 0 1) plane": 0.66, "in all three dimensions": 0.94}}, "path": {"about": "Structures and energies here are r²SCAN's as relaxed, before the final single points, and energies count from form A. A letter stands for all of a form's copies by symmetry, and a hop may be taken either way. Up to five of the lowest forms are listed, with those on the path. Other atoms than those named may lie well off their sites.", "forms": {"A": {"r2SCAN_energy_eV": 0.0, "is": "Sn on a site of Ti, with a site of Ti empty 2.9 Å from its own. Nearest to the guest are 11 Ti at 2.88 to 2.97 Å."}, "B": {"r2SCAN_energy_eV": 0.03, "is": "Sn on a site of Ti, with a site of Ti empty 2.9 Å from its own. Nearest to the guest are 11 Ti at 2.88 to 3.02 Å."}, "C": {"r2SCAN_energy_eV": 0.13, "is": "Sn on a site of Ti, with a site of Ti empty 4.1 Å from its own. Nearest to the guest are 12 Ti at 2.88 to 2.97 Å."}}, "hops": [{"hop": 1, "between": ["A", "C"], "largest_moves": "Ti by 3.1 Å", "r2SCAN_energies_along_it_eV": [0.0, 0.11, 0.36, 0.52, 0.57, 0.62, 0.5, 0.25, 0.13], "is_the_highest": true}, {"hop": 2, "between": ["B", "C"], "largest_moves": "Ti by 2.9 Å", "r2SCAN_energies_along_it_eV": [0.03, 0.1, 0.32, 0.55, 0.63, 0.52, 0.28, 0.13]}, {"hop": 3, "between": ["B", "B"], "largest_moves": "Sn by 2.7 Å", "r2SCAN_energies_along_it_eV": [0.03, 0.14, 0.5, 0.66, 0.55, 0.31, 0.1, 0.03]}], "a_sequence_of_hops_that_repeats": [1, 2, 3, 2, 1], "at_the_highest_saddle": "Nearest to the guest are 12 Ti at 2.87 to 3.00 Å."}, "r2SCAN_as_relaxed_by_sites_in_the_supercell_eV": {"96": 0.66}, "structures": {"about": "The cells are the host's r²SCAN ones. The atoms are those within 4.5 Å of the guest, in Å from it, as r²SCAN relaxed them. The saddle needn't lie beside the lowest form.", "space_group": "P6_3/mmc (194)", "conventional_cell_ang": [[2.935, 0.0, 0.0], [-1.468, 2.542, 0.0], [0.0, 0.0, 4.639]], "supercell_ang": [[11.742, 0.0, 0.0], [-5.871, 10.168, 0.0], [0.0, 0.0, 13.918]], "lowest_form": ["Sn 0.00 0.00 0.00", "Ti -1.46 -0.90 2.31", "Ti 0.05 1.72 2.31", "Ti 1.47 -0.85 -2.36", "Ti 2.90 0.04 0.00", "Ti 1.42 -2.54 0.00", "Ti -1.49 -0.82 -2.41", "Ti -0.03 1.71 -2.41", "Ti -1.49 -2.55 -0.09", "Ti 1.47 2.57 -0.08", "Ti -1.52 2.55 -0.06", "Ti -2.97 0.04 -0.05", "Ti -0.09 -3.42 2.28", "Ti 2.92 1.79 2.28", "Ti -2.98 1.72 2.30", "Ti 0.00 -3.40 -2.41", "Ti 2.95 1.71 -2.41", "Ti -3.00 1.73 -2.40"], "highest_saddle": ["Sn 0.00 0.00 0.00", "Ti 0.18 1.68 2.32", "Ti 2.88 0.07 0.06", "Ti -1.43 -2.51 -0.02", "Ti 1.50 -0.73 -2.39", "Ti -1.68 -0.56 2.31", "Ti 0.71 -1.57 2.36", "Ti -1.46 -0.82 -2.40", "Ti -0.04 1.74 -2.37", "Ti -1.49 2.57 0.01", "Ti -2.99 0.12 -0.12", "Ti 1.56 -2.55 -0.20", "Ti 1.50 2.60 -0.09", "Ti -0.03 -3.39 -2.35", "Ti 2.97 1.82 2.30", "Ti 3.00 1.74 -2.39", "Ti -3.04 1.78 2.30", "Ti -2.96 1.82 -2.40"]}, "warnings_in_any_run_including_those_set_aside": {"cutoff_below_recommended": "The cutoff of 420 eV is below the recommended 500 eV."}, "run_times": ["a stretch of the search, which is many r²SCAN relaxations and elastic bands, in our DFT code, 3 runs (95 atoms): 4,047 to 7,290 s each on 16 vCPUs (AMD EPYC).", "r²SCAN single point, at the higher cutoff and on the finer mesh, in our DFT code, 6 runs (95 atoms): 244 to 332 s each on 16 vCPUs (AMD EPYC).", "r²SCAN relaxation and single point of a cell without the pair, in our DFT code, 3 runs (95 to 96 atoms): 238 to 453 s each on 16 vCPUs (AMD EPYC)."]}